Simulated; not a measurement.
{"formula": "Tl5TaSe6", "space_group": "C2/m", "property": "optical response and colour of a metal", "method": {"name": "r²SCAN+rVV10", "program": "dft", "known_error": "In our tests on 21 metals, its reflectance near 633 nm missed the measured one by 4 percentage points in the median, but by 19 to 28 in copper, TiN and AuAl₂, and in an earlier test by 38 in VN."}, "notes": ["The spectrum is that of independent particles, without local fields or spin–orbit coupling. The free electrons' damping isn't calculated, but taken as 0.1 eV. The transitions between bands are smeared by 0.1 eV, and their lifetimes, which would smooth peaks and dips, are left out.", "A reflectance is a flat surface's at normal incidence, and the colour is that of its mirror reflection in daylight. They and ε are means over polarisations. The film is free-standing and has that mean ε, and the sunlight is AM1.5G. The sphere is far smaller than the wavelength, and a value for a range is a mean over photon energy. The dip is the lowest clear local minimum from 390 to 750 nm, and its place is only rough.", "The lowest plasmon is taken as the first energy at which ε₁ rises through zero with an ε₂ under 2, or under 5 if that zero is sharp. The strongest peak of energy loss can lie far higher. Over 8 eV ε₁ often grazes zero, so the plasmon can be many eV wide, and another zero could have counted. Its energy hasn't been tested against measurement."], "values": {"unscreened_plasma_energy_of_free_electrons_eV": 2.03, "least_unscreened_plasma_energy_over_polarisations_eV": 1.68, "polarisation_of_plasmon_and_onset": "in the direction in which the crystal conducts best", "lowest_plasmon_eV": 12.48, "interband_onset_eV": null, "reflectance_percent": {"450 nm": 34, "550 nm": 37, "633 nm": 38, "650 nm": 38}, "permittivity_at_633_nm": {"ε1": 8.3, "ε2": 12}, "dip_in_reflectance": {"wavelength_nm": 430, "reflectance_percent": 34}, "interband_ε2": {"0.5 eV": 39, "0.75 eV": 14, "1 eV": 7.9, "1.25 eV": 6.9, "1.5 eV": 8.3, "2 eV": 12, "3 eV": 9.6, "5 eV": 11}, "colour_CIELAB": {"L*": 67, "a*": 0, "b*": 4, "C*": 4}, "sunlight_absorbed_by_an_opaque_piece_percent": 60, "daylight_through_a_10_nm_film_percent": 38, "width_of_hyperbolic_range_eV": 0.28, "absorption_of_a_small_sphere_in_water_um2_per_um3": {"400 to 700 nm": 14, "700 to 1350 nm": 8.1}, "mean_interband_ε2_from_800_to_2500_nm": 12}, "structure": {"cell": {"a": 7.304, "b": 12.465, "c": 7.588, "beta": 107.53}, "sites": [["Tl", "2a", 0, 0, 0], ["Tl", "4g", 0, 0.3235, 0], ["Tl", "4h", 0, 0.1632, 0.5], ["Ta", "2d", 0, 0.5, 0.5], ["Se", "4i", 0.2837, 0, 0.7186], ["Se", "8j", 0.213, 0.3542, 0.7018]], "relaxed_in": "r²SCAN+rVV10", "starting_structure": "a calculated one from the Alexandria database"}, "ground_state": {"method": "r²SCAN+rVV10", "program": "dft", "energy_above_hull_meV_per_atom": 34, "magnetic_order": "none"}, "notes_on_the_results": {"notes": ["The free electrons' plasma energy is 2.03 eV (2.4 at 5° from a, 1.9 along b and 1.7 nearly perpendicular to the ab plane). The plasmon is given for light polarised in the direction in which the crystal conducts best. That polarisation's ε₁ first rises through zero at 1.13 eV, but with an ε₂ of 7.2 that is too damped to count as a plasmon. The lowest zero that is sharp, or has little loss, is the plasmon at 12.48 eV.", "Up to 8 eV, the mean ε₂ of the transitions between bands has a local peak of 12 at 2.0 eV. For light polarised in the direction in which the crystal conducts best, the ε₂ of the transitions between bands is already over 1 at 0.3 eV, the lowest energy that is looked at, so no onset is given. A clear window, in which it stays under 1 just above the plasmon, is looked for only where the plasmon lies under 5 eV.", "At 633 nm, by axis, ε is 4.3 + 9.7i nearly perpendicular to the bc plane, 5.6 + 8.5i along b and 15 + 17i at 3° from c. Depending on the polarisation, the reflectance runs from 33 to 46%, a contrast of 13 points.", "Between 0.5 and 5 eV, a small sphere of it in water absorbs with its most prominent peak at 1.08 eV, where its cross-section for each volume is 11 μm² per μm³ and ε is −2.1 + 6.8i for the polarisation that absorbs most. By 5 eV that cross-section has risen further, to 46. The sphere's plasmon needs ε₁ near −3.5 and a small ε₂.", "From 0.68 eV to 0.96 eV the crystal is hyperbolic: ε₁ is negative for one polarisation and positive for another, and in both larger in size than ε₂. The loss matters least at 0.80 eV, where ε is −18 + 15i at 4° from a and 10 + 8.2i nearly perpendicular to the ab plane. Its lower end is set by the positive ε₁, and just beyond it ε is 9.6 + 9.6i perpendicular to the ab plane. Its upper end is set by the negative ε₁, and just beyond it ε is −7.9 + 8.0i at 5° from a."]}, "run_times": {"this_property": ["r²SCAN+rVV10 single point with independent-particle optics (12 atoms, 192 k-points, 183 bands, k·p interpolation between the k-points): 2.6 min on 16 vCPUs (Intel Xeon)."]}}